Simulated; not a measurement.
{"formula": "TlGeICl2", "space_group": "Cm", "property": "electric field gradients and quadrupole couplings", "method": {"name": "r²SCAN+rVV10", "program": "dft", "known_error": "In our tests on 74 crystals, 83 quadrupole couplings of various elements lay typically 10% from the measured ones, and within 25% four times in five, though small ones can be far off."}, "notes": ["The gradients are for atoms at rest. Vzz is the tensor's principal value of largest size. A coupling is the size of eQVzz/h, for the isotope's tabulated quadrupole moment Q (Stone, IAEA, INDC(NDS)-0833, 2021).", "Spin–orbit coupling is left out, which can move the gradients at and beside Tl and I. In our tests it moved some heavy elements' by next to nothing, and Bi's in Bi₂Se₃ by over half.", "We haven't compared a gradient at Tl with measurement, so the known error doesn't cover it.", "The remaining notes are on the crystal's structure and ground state.", "Without spin–orbit coupling, the gap in r²SCAN+rVV10 of a halide of Tl or Pb is typically about 10% too narrow."], "caution": "The crystal's structure or ground state is in some doubt; see the notes after the results.", "values": {"sites": {"Tl": {"Vzz_1e21_V_per_m2": 4.58, "asymmetry": 0.19}, "Ge": {"Vzz_1e21_V_per_m2": -3.33, "asymmetry": 0.32, "isotope": "73Ge", "quadrupole_coupling_size_MHz": 15.8, "highest_NQR_line_MHz": 2.61}, "I": {"Vzz_1e21_V_per_m2": 37.0, "asymmetry": 0.02, "isotope": "127I", "quadrupole_coupling_size_MHz": 616, "highest_NQR_line_MHz": 185}, "Cl": {"Vzz_1e21_V_per_m2": 12.7, "asymmetry": 0.14, "Vzz_axis": "towards a neighbouring Ge", "isotope": "35Cl", "quadrupole_coupling_size_MHz": 25.0, "highest_NQR_line_MHz": 12.5}}}, "structure": {"cell": {"a": 7.579, "b": 7.351, "c": 5.969, "beta": 93.04}, "sites": [["Tl", "2a", 0, 0, 0], ["Ge", "2a", 0.5057, 0, 0.6282], ["I", "2a", 0.4775, 0, 0.1494], ["Cl", "4b", 0.2164, 0.263, 0.66]], "relaxed_in": "r²SCAN+rVV10", "starting_structure": "a calculated one, made by putting other elements into a structure from the Materials Project or the Crystallography Open Database and relaxing it with the learned potential PET-OMat"}, "ground_state": {"method": "r²SCAN+rVV10", "program": "dft", "energy_above_hull_meV_per_atom": 48, "magnetic_order": "none"}, "notes_on_the_results": {"notes": ["Among the atoms of Cl, Vzz lies along 2 different directions.", "By Löwdin's projections, Cl's p orbital along the axis of Vzz holds 1.61 electrons, and the two across it 1.89 each on average. These counts move charge from anions to cations, so they compare only between sites with like neighbours, and to about 0.03 electron. In our tests such counts followed large changes of a gradient, but not always those of about 10%.", "The remaining notes are on the crystal's structure and ground state.", "The crystal's strongest bonds, judged by their lengths, formed layers before its relaxation, and now form a three-dimensional network."]}, "run_times": {"this_property": ["r²SCAN+rVV10 single point with electric field gradients (5 atoms, 240 k-points): 18 s on 4 vCPUs (Intel Xeon).", "r²SCAN+rVV10 single point (5 atoms, 240 k-points): 33 s on 4 vCPUs (Intel Xeon).", "Together these used 3.4 vCPU-minutes."]}}